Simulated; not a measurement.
{"formula": "CuAsSe2", "space_group": "Pnma", "property": "refractive index and optical absorption", "method": {"name": "r²SCAN+rVV10 by independent particles, moved to HSE06's gap, without excitons, local fields, phonons or spin–orbit coupling", "program": "dft", "known_error": "In our tests on 54 crystals with direct gaps over 1.2 eV, it missed the refractive index measured below the gap by 3% on average, while Abbe numbers were about a quarter too high, and absorption near the edge was often only half the measured."}, "notes": ["The onsets share the error of HSE06's gap. In our tests on 80 compounds of Cu or Ag, HSE06 missed the measured gap by 0.35 eV on average, and was usually too narrow.", "Coordinates of k are in the reciprocal axes of the conventional cell.", "The remaining notes are on the crystal's structure and ground state.", "r²SCAN+rVV10 puts Cu's and Ag's filled d levels too high, so such a compound's gap is typically 0.6 to 1.1 eV too narrow, and can close."], "caution": "Some of these results are doubtful; see the notes after them.", "structure": {"cell": {"a": 6.182, "b": 3.814, "c": 14.755}, "sites": [["Cu", "4c", 0.2391, 0.25, 0.173], ["As", "4c", 0.2504, 0.25, 0.9332], ["Se", "4c", 0.1338, 0.25, 0.5927], ["Se", "4c", 0.3565, 0.25, 0.3269]], "relaxed_in": "r²SCAN+rVV10", "starting_structure": "a calculated one from the Open Quantum Materials Database"}, "values": {"refractive_index_at_long_wavelengths": 3.94, "electronic_permittivity": 15.5, "refractive_index_at_589_nm": 4.31, "refractive_index_at_589_nm_by_polarisation": {"along a": 4.23, "along b": 4.08, "along c": 4.79}, "birefringence_at_long_wavelengths": 0.839, "birefringence_at_589_nm": 0.709, "abbe_number": null, "onset_of_direct_absorption_at_1_per_μm_eV": 0.94, "onset_above_band_gap_eV": 0.01, "onset_of_direct_absorption_at_10_per_μm_eV": 1.28, "direct_absorption_at_589_nm_per_μm": 38, "efficiency_of_an_ideal_solar_cell_0.5_μm_thick_by_direct_absorption_percent": 30.1}, "ground_state": {"method": "r²SCAN+rVV10", "program": "dft", "energy_above_hull_meV_per_atom": 23, "magnetic_order": "none"}, "notes_on_the_results": {"notes": ["Every transition is moved up by 0.56 eV, which makes the least direct gap 0.94 eV, as in HSE06. That is also its band gap, to within 0.02 eV.", "The transition across r²SCAN+rVV10's least direct gap, at a point near k = (0.2, 0, 0), is weak: its Kane energy 2|p|²/m is 0.78 eV, as a mean over polarisations (0.00 along a, 2.3 along b and 0.00 along c). The first transition at that point whose mean Kane energy is 1 eV or more lies 0.93 eV higher.", "Some polarisation reaches 1 per μm at 0.94 eV, and at 1.18 eV all of them do, a spread of 0.24 eV. By axis, it is first reached at 1.18 eV along a, 0.94 eV along b and 1.10 eV along c.", "Up to 8 eV, the mean ε₂, smoothed by 0.1 eV, has peaks of 6.6 at 1.3 eV and 17 at 3.2 eV.", "Light of 589 nm lies above the direct gap, so the index there is the real part of a complex one, which we haven't tested and which can change fast with the wavelength. The mean index doesn't rise from 656 nm to 486, where it is 5.06 and 3.94, so it has no Abbe number.", "Sunlight (AM1.5G) offers 51.8 mA/cm² above the band gap of 0.93 eV, of which a film 500 nm thick on a mirror, with no reflection at its front, absorbs 51.1. With only the radiative loss of a perfect absorber with that gap, a film's efficiency would be 30.1%. That is as uncertain as the absorption near the edge.", "The shift exceeds the gap that it corrects, so the strength of the absorption near the edge is uncertain. Local fields would lower the index and the absorption most for light polarised perpendicular to its layers. In our tests on four layered semiconductors, that index less the one within the layers was 0.2 to 0.6 too high, so a large birefringence may be half the real one, and a small one many times too small or of the wrong sign."]}, "run_times": {"this_property": ["HSE06 single point with band energies (16 atoms, 64 k-points, bands at 5 k-points): 42 s on 32 vCPUs (AMD EPYC).", "HSE06 single point (16 atoms, 64 k-points): 38 s on 32 vCPUs (AMD EPYC).", "r²SCAN+rVV10 single point with independent-particle optics (16 atoms, 100 k-points, 50-point k-mesh for the optics, 198 bands, k·p interpolation between the k-points): 2.1 min on 4 vCPUs (AMD EPYC).", "r²SCAN+rVV10 single point with independent-particle optics (16 atoms, 100 k-points, 1 k-point for the optics, 20 empty bands): 56 s on 4 vCPUs (AMD EPYC).", "Together these used 55 vCPU-minutes."]}}